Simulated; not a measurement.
{"material": "amorphous SiO₂/largely crystalline HfO₂ with an oxide layer of 75% Zr and 25% Ce", "family": "dipole layers between amorphous silica and largely crystalline hafnia", "design": {"dopant": "Ce", "codopant": "Zr", "share": 75}, "added_cations_1e14_per_cm2": {"Ce": 1.81, "Zr": 5.44}, "method": "Learned potentials made this structure. NEP89 quenched the two films, and PET-MAD relaxed them, and then, with every mass set to 25 u, melted the middle of the stack at 5000 K, held it at 3200 K for 4.5 ps, cooled it to 1400 K in 9 ps and then to 100 K, and relaxed it. r²SCAN at 500 eV (PAW, Γ point, dipole correction) then relaxed it for up to 12 steps, towards 0.12 eV/Å. Atoms tagged 0 stayed where the potentials put them, and those tagged 2 moved as one body. The undoped stacks' and crystalline oxides' values were calculated beforehand in the DFT code, with the same PAW files. A threshold shift is the vacuum step of a blank, which is the same stack with a layer of HfO₂, less this stack's.", "check_against_measurements": "This method missed its check: for six elements, differences between mean shifts were 0.32 V off, where 0.25 was allowed and predicting no change gives 0.44. That supports a large change's direction, and not its size. The other quantities are unchecked. No measured shift was compared for Ce. No measured shift was compared for Zr.", "limits": "There is no silicon channel, gate metal or fixed charge, and the layer was put at the interface by hand. The potentials have no explicit long-range electrostatics. PET-MAD's energies favour large dipoles more than r²SCAN's do, so it probably exaggerates differences between layers. The slab's free faces can set its gap. The melt's height is fixed by an assumed volume for each oxide, which the added thickness mostly repeats.", "note": "This is one small glass. Its step scatters from glass to glass by 0.6 to 1.2 V, depending on the layer, so only the mean of many is a prediction. A state's shares are as the DFT code divides it among the atoms, and another division would give other shares.", "zero_of_the_shifts": "The blank only adds HfO₂ to HfO₂, which should shift nothing, yet its vacuum step lies 0.26 ± 0.05 V from that of the stack with no layer, for an unknown cause. So the zero of these shifts is unsure by about that much, and those from the blank were mostly more negative than the measured ones.", "threshold_shift_of_all_cells_V": {"mean": -0.289, "standard_error": 0.06, "cells": 124, "mean_from_the_stack_with_no_layer": -0.02}, "r2SCAN": {"vacuum_step_hafnia_less_silica_eV": -1.692, "slab_gap_eV": 1.753, "highest_filled_state_shares": {"Si": 0.01, "O": 0.92, "Hf": 0.0, "Zr": 0.03, "Ce": 0.03}, "lowest_empty_state_shares": {"Si": 0.0, "O": 0.03, "Hf": 0.0, "Zr": 0.0, "Ce": 0.97}, "threshold_shift_V": 0.087, "largest_force_left_eV_per_angstrom": 1.255, "dopants": {"Ce": {"effective_coordination_number": 4.1, "oxygen_bond_angstrom": 2.147, "share_of_its_oxygens_on_Si": 0.44, "share_of_its_oxygens_on_Hf": 0.33}, "Zr": {"effective_coordination_number": 4.99, "oxygen_bond_angstrom": 2.064, "share_of_its_oxygens_on_Si": 0.46, "share_of_its_oxygens_on_Hf": 0.5}}, "Si_O_Si_bridges": 40, "oxygens_on_one_Si": 16, "O_O_bonds": 0}, "structure_from_the_learned_potentials": {"cell_angstrom": [10.5, 10.5, 30.0], "elements": "Si Si O O Si O O Si O Si Si Si O O O O Si Si O O O O Si O O O O O Si O Si O O O O O Si O Si O Si O O O O O O O O O Si O Si Si Si Si O Si O O O O O Si Si O O O O O O Si O Hf O Hf O O O O O O O O O Hf O Hf Hf O O O O O O Hf Hf O Hf Hf O O O O O O Hf Hf O Hf Hf Hf O O Hf O Hf O O Hf O Hf O O Hf Hf O Hf O O O O O O Hf O O O O Hf O Hf O O O Zr O Zr O O Zr O O O Zr O O O O Ce O Zr O O O Zr Ce O", "tags": "011000010001101000101101010110100101011010111000000101110001111011010101222121111121211212211212111121122221112122212222222212112221112211221111111111111111111111111111", "positions_angstrom": [[4.136, 7.156, 6.679], [9.567, 9.963, 16.894], [7.663, 2.665, 11.565], [8.192, 3.64, 8.997], [0.783, 10.255, 6.331], [3.46, 0.611, 9.363], [5.888, 6.121, 8.897], [4.268, 6.577, 12.016], [10.328, 5.417, 8.276], [1.398, 2.364, 6.824], [1.23, 7.497, 6.25], [7.621, 6.351, 14.046], [0.237, 5.448, 11.956], [1.045, 3.868, 6.4], [2.479, 4.156, 10.859], [9.166, 0.664, 9.196], [3.33, 0.616, 7.755], [4.938, 7.411, 9.294], [4.754, 7.5, 13.221], [4.761, 0.127, 7.216], [7.059, 2.787, 14.301], [5.156, 6.975, 17.182], [5.347, 4.935, 7.875], [2.265, 9.184, 11.007], [4.253, 4.158, 8.784], [8.411, 0.427, 16.253], [7.31, 9.97, 7.432], [1.556, 6.39, 9.939], [9.355, 6.22, 11.53], [4.71, 5.647, 6.56], [8.563, 3.532, 10.547], [0.608, 2.029, 8.205], [0.932, 1.259, 5.695], [1.114, 0.889, 10.508], [3.703, 7.352, 8.238], [4.33, 2.762, 13.594], [5.804, 9.42, 7.5], [4.702, 2.631, 10.946], [1.004, 3.983, 15.8], [8.168, 1.87, 7.05], [10.476, 1.58, 9.626], [9.794, 10.191, 6.927], [8.651, 0.956, 13.438], [1.041, 0.121, 13.59], [0.77, 5.445, 15.146], [0.265, 6.257, 5.806], [1.03, 7.616, 7.879], [5.348, 8.243, 6.432], [2.071, 10.156, 7.349], [5.714, 8.797, 9.004], [7.937, 3.423, 7.424], [10.024, 2.837, 10.54], [8.584, 0.428, 7.674], [2.582, 0.212, 10.666], [4.069, 4.028, 10.442], [1.7, 5.534, 11.283], [6.418, 3.913, 7.247], [10.377, 4.962, 6.713], [2.784, 7.264, 5.822], [4.48, 7.571, 10.782], [7.486, 5.612, 18.426], [8.4, 5.032, 11.05], [2.483, 3.814, 16.389], [0.256, 6.779, 9.044], [4.603, 1.778, 12.342], [8.516, 6.87, 12.762], [2.973, 2.084, 7.126], [9.652, 7.188, 10.197], [0.846, 8.879, 5.48], [2.527, 8.49, 14.861], [8.918, 4.305, 6.469], [7.41, 1.951, 12.982], [3.59, 0.192, 24.456], [10.21, 7.19, 22.993], [6.076, 1.94, 22.693], [8.546, 5.517, 20.403], [6.074, 5.44, 22.7], [4.698, 7.175, 20.818], [9.884, 1.963, 18.986], [7.384, 7.171, 20.552], [6.442, 5.326, 13.704], [2.657, 6.39, 12.303], [0.825, 8.938, 22.7], [9.906, 3.665, 20.886], [0.822, 5.441, 22.706], [3.628, 5.305, 17.122], [8.48, 5.674, 15.247], [2.297, 1.941, 24.085], [3.178, 8.904, 20.397], [8.839, 3.689, 24.461], [8.799, 1.946, 22.497], [9.966, 0.103, 20.803], [1.902, 1.962, 18.848], [3.552, 1.947, 22.501], [7.407, 0.179, 20.666], [10.21, 3.69, 22.99], [3.293, 1.926, 20.402], [4.146, 5.59, 15.174], [0.679, 3.572, 19.234], [8.479, 1.977, 20.375], [6.075, 8.939, 22.698], [2.133, 3.647, 20.741], [7.398, 3.796, 20.342], [3.551, 8.938, 22.504], [3.588, 3.69, 24.459], [8.797, 5.439, 22.504], [2.296, 5.439, 24.09], [0.723, 0.308, 19.136], [10.139, 7.088, 17.217], [8.567, 8.939, 20.311], [2.296, 8.938, 24.088], [1.029, 6.983, 18.803], [8.839, 0.193, 24.451], [8.837, 7.19, 24.463], [7.545, 8.938, 24.086], [9.943, 7.368, 20.637], [10.213, 0.19, 22.984], [6.397, 3.689, 24.511], [3.547, 5.439, 22.503], [7.547, 1.941, 24.081], [3.587, 7.189, 24.458], [4.963, 0.191, 22.986], [6.4, 0.192, 24.511], [1.147, 3.688, 24.517], [3.341, 5.316, 20.473], [7.545, 5.439, 24.088], [2.112, 5.146, 18.751], [5.872, 3.486, 18.91], [1.15, 0.191, 24.511], [1.147, 7.192, 24.52], [6.397, 7.19, 24.513], [4.545, 8.994, 18.94], [4.698, 0.212, 20.875], [2.177, 0.196, 20.63], [4.959, 3.69, 22.986], [8.799, 8.936, 22.503], [7.12, 1.846, 18.765], [4.711, 5.326, 18.963], [0.825, 1.942, 22.698], [4.96, 7.188, 22.987], [0.415, 0.403, 16.803], [5.856, 7.298, 19.089], [10.06, 5.386, 19.068], [2.272, 6.941, 17.03], [3.421, 0.696, 12.021], [1.887, 8.934, 12.976], [9.731, 8.978, 15.588], [10.36, 1.009, 14.766], [2.217, 7.051, 20.494], [0.546, 2.807, 14.787], [5.931, 0.163, 19.252], [5.39, 3.896, 16.878], [7.056, 8.943, 18.794], [6.058, 1.006, 12.67], [9.032, 5.458, 17.117], [6.998, 7.71, 14.722], [0.457, 7.802, 13.462], [4.72, 3.606, 20.796], [10.432, 3.912, 17.086], [7.337, 9.837, 14.65], [1.608, 8.941, 18.927], [5.432, 3.958, 14.779], [9.527, 9.545, 18.458], [5.562, 9.867, 15.478], [4.627, 1.865, 18.864], [0.816, 7.404, 15.435], [4.598, 7.818, 15.345], [4.79, 5.152, 11.41]]}, "structure_after_r2SCAN": {"cell_angstrom": [10.5, 10.5, 30.0], "elements": "Si Si O O Si O O Si O Si Si Si O O O O Si Si O O O O Si O O O O O Si O Si O O O O O Si O Si O Si O O O O O O O O O Si O Si Si Si Si O Si O O O O O Si Si O O O O O O Si O Hf O Hf O O O O O O O O O Hf O Hf Hf O O O O O O Hf Hf O Hf Hf O O O O O O Hf Hf O Hf Hf Hf O O Hf O Hf O O Hf O Hf O O Hf Hf O Hf O O O O O O Hf O O O O Hf O Hf O O O Zr O Zr O O Zr O O O Zr O O O O Ce O Zr O O O Zr Ce O", "tags": "011000010001101000101101010110100101011010111000000101110001111011010101222121111121211212211212111121122221112122212222222212112221112211221111111111111111111111111111", "positions_angstrom": [[4.136, 7.156, 6.679], [9.49, 9.638, 16.667], [7.672, 2.468, 11.39], [8.192, 3.64, 8.997], [0.783, 10.255, 6.331], [3.46, 0.611, 9.363], [5.888, 6.121, 8.897], [4.307, 6.511, 12.09], [10.328, 5.417, 8.276], [1.398, 2.364, 6.824], [1.23, 7.497, 6.25], [7.4, 6.529, 13.882], [0.224, 5.356, 11.879], [1.045, 3.868, 6.4], [2.443, 4.039, 10.776], [9.166, 0.664, 9.196], [3.33, 0.616, 7.755], [4.938, 7.411, 9.294], [4.199, 7.736, 13.259], [4.761, 0.127, 7.216], [7.093, 2.885, 14.024], [5.247, 6.498, 16.868], [5.347, 4.935, 7.875], [2.375, 9.076, 10.96], [4.253, 4.158, 8.784], [8.321, 0.134, 16.119], [7.31, 9.97, 7.432], [1.563, 6.346, 9.902], [9.339, 6.158, 11.523], [4.71, 5.647, 6.56], [8.592, 3.47, 10.523], [0.608, 2.029, 8.205], [0.932, 1.259, 5.695], [1.079, 0.745, 10.471], [3.703, 7.352, 8.238], [4.298, 2.744, 13.487], [5.804, 9.42, 7.5], [4.716, 2.574, 10.856], [0.747, 3.602, 15.52], [8.168, 1.87, 7.05], [10.493, 1.543, 9.614], [9.794, 10.191, 6.927], [8.483, 0.744, 13.389], [1.015, -0.274, 13.343], [0.288, 5.116, 15.119], [0.265, 6.257, 5.806], [1.03, 7.616, 7.879], [5.348, 8.243, 6.432], [2.071, 10.156, 7.349], [5.714, 8.797, 9.004], [7.937, 3.423, 7.424], [10.066, 2.807, 10.536], [8.584, 0.428, 7.674], [2.57, 0.134, 10.646], [4.047, 3.977, 10.412], [1.681, 5.419, 11.194], [6.418, 3.913, 7.247], [10.377, 4.962, 6.713], [2.784, 7.264, 5.822], [4.676, 7.468, 10.853], [7.396, 5.142, 18.15], [8.385, 4.924, 11.139], [2.245, 3.486, 16.064], [0.256, 6.779, 9.044], [4.553, 1.754, 12.247], [8.509, 6.882, 12.718], [2.973, 2.084, 7.126], [9.634, 7.132, 10.196], [0.846, 8.879, 5.48], [2.324, 8.473, 14.991], [8.918, 4.305, 6.469], [7.405, 1.857, 12.835], [3.535, -0.284, 24.132], [10.155, 6.714, 22.669], [6.021, 1.465, 22.369], [8.436, 4.994, 20.085], [6.018, 4.964, 22.376], [4.659, 6.717, 20.502], [9.801, 1.491, 18.714], [7.359, 6.701, 20.275], [6.134, 5.648, 13.39], [2.666, 6.266, 12.184], [0.769, 8.462, 22.376], [9.814, 3.21, 20.568], [0.767, 4.965, 22.382], [3.461, 4.878, 16.817], [8.011, 5.708, 15.152], [2.242, 1.465, 23.761], [3.148, 8.462, 20.071], [8.783, 3.213, 24.137], [8.744, 1.47, 22.173], [9.892, -0.365, 20.517], [1.827, 1.518, 18.543], [3.497, 1.471, 22.177], [7.311, -0.286, 20.279], [10.154, 3.214, 22.666], [3.233, 1.476, 20.071], [3.934, 5.404, 14.937], [0.576, 3.11, 18.915], [8.372, 1.497, 20.058], [6.019, 8.463, 22.373], [2.05, 3.189, 20.419], [7.288, 3.314, 20.04], [3.495, 8.462, 22.18], [3.533, 3.214, 24.135], [8.741, 4.963, 22.18], [2.241, 4.963, 23.765], [0.669, -0.137, 18.866], [10.04, 6.748, 17.072], [8.471, 8.504, 20.01], [2.24, 8.463, 23.764], [0.849, 6.572, 18.709], [8.783, -0.283, 24.127], [8.782, 6.714, 24.139], [7.49, 8.462, 23.761], [9.934, 6.929, 20.288], [10.158, -0.286, 22.66], [6.342, 3.213, 24.186], [3.492, 4.963, 22.179], [7.492, 1.465, 23.757], [3.532, 6.713, 24.134], [4.907, -0.285, 22.662], [6.344, -0.284, 24.186], [1.092, 3.212, 24.192], [3.245, 4.855, 20.163], [7.49, 4.963, 23.764], [1.954, 4.757, 18.463], [5.786, 3.051, 18.569], [1.094, -0.285, 24.187], [1.092, 6.716, 24.196], [6.342, 6.715, 24.189], [4.443, 8.477, 18.531], [4.646, -0.29, 20.491], [2.126, -0.25, 20.336], [4.904, 3.214, 22.661], [8.744, 8.46, 22.178], [7.024, 1.41, 18.421], [4.583, 4.879, 18.641], [0.77, 1.466, 22.373], [4.904, 6.712, 22.663], [0.348, 0.059, 16.569], [5.843, 6.789, 18.805], [9.934, 4.908, 18.749], [2.284, 6.593, 16.756], [3.383, 0.671, 11.992], [2.125, 8.546, 12.89], [9.696, 8.653, 15.395], [10.344, 0.611, 14.495], [2.175, 6.615, 20.26], [0.403, 2.476, 14.417], [5.833, -0.308, 18.796], [5.271, 3.577, 16.525], [6.989, 8.449, 18.488], [5.986, 0.96, 12.63], [8.985, 5.101, 16.776], [6.764, 7.94, 14.434], [0.611, 7.464, 13.365], [4.646, 3.154, 20.467], [10.216, 3.379, 16.807], [6.829, 10.027, 14.74], [1.544, 8.492, 18.651], [5.414, 4.032, 14.514], [9.448, 9.148, 18.204], [5.318, 9.816, 15.939], [4.536, 1.448, 18.509], [0.713, 7.161, 15.314], [4.255, 7.742, 15.6], [4.734, 5.06, 11.424]]}, "run_times": ["melt and quench of 2 cells with the learned potential PET-MAD, 64 runs (168 atoms): 2,177 to 7,781 s each on 4 vCPUs (AMD EPYC, Intel Xeon).", "r²SCAN relaxation, 128 runs (168 atoms): 385 to 3,536 s each on 16 vCPUs (AMD EPYC, Intel Xeon).", "HSE06 single point, 4 runs (168 atoms): 550 to 2,776 s each on 16 vCPUs (AMD EPYC, Intel Xeon)."]}